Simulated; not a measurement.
{"title": "On fluorinated α-Al₂O₃(0001), with 15.3 F per nm², one Al atom takes 3 OiPr in exchange for the surface's halide", "sort": "ligand exchange", "process": "A model of a step in thermal atomic layer etching. Materials and reagents are varied systematically, so this pair needn't be a known or workable etch.", "surface": "fluorinated α-Al₂O₃(0001), with 15.3 F per nm². The reacting atom is one of the top Al atoms, chosen for its bonds to F. It starts with 3 O and 3 F as neighbours, of which no F is terminal.", "notation": "Each energy is that of its equation's right side less the left, so it's negative where energy is released. What isn't in square brackets is a gas. OiPr is isopropoxide.", "series": [{"series": "On fluorides and fluorinated surfaces, a metal atom takes 3 OiPr in exchange for the surface's halide", "what_changes": "the surface", "here": "fluorinated α-Al₂O₃(0001), with 15.3 F per nm²"}, {"series": "On fluorinated α-Al₂O₃(0001), with 15.3 F per nm², one Al atom takes 3 of an anionic ligand in exchange for the surface's halide", "what_changes": "the ligand", "here": "OiPr"}, {"series": "On fluorinated α-Al₂O₃(0001), with 15.3 F per nm², one Al atom takes one OiPr after another", "what_changes": "their number", "here": 3}, {"series": "On fluorides and fluorinated surfaces, a metal atom takes as many OiPr as its valence", "what_changes": "the surface", "here": "fluorinated α-Al₂O₃(0001), with 15.3 F per nm²"}], "method": {"slab": "The slab was cut from the bulk crystal, with 4 Al–O₃–Al layers, of which the lowest is held. Each outer Al and its three O were replaced by three F. Its back has the same ending, which is held too. For this record DFT relaxed all but the 28 held atoms of the slab's 126 (Al₄₂O₄₂F₄₂), in a periodic cell of 12.58 by 12.58 Å at 120° (1.37 nm²) that is 25 Å high.", "dft": "Plane-wave PAW DFT in our DFT code, with a cutoff of 570 eV (around which the plane waves fade out), the Γ point alone, Gaussian smearing of 0.02 eV and a dipole correction. Each gas is one molecule in a box, at the same cutoff. Structures were converged on r²SCAN+rVV10's own forces, to 0.03 eV/Å unless a doubt says otherwise, by our optimiser, in which a learned potential only chooses the next point. Each energy is then a single point with a search for lower electronic states, magnetic ones included. The values in HSE06-D3(BJ), rev-vdW-DF2, RPBE and ωB97M-V are such single points on r²SCAN+rVV10's structures, and not those methods' own minima or saddles. RPBE has no dispersion term, so can put a state that dispersion binds, as it does a large adsorbed molecule, far too high.", "search": "Each changed surface was searched with the potential PET-MAD-S 1.6, learned from r²SCAN without spin, with D3(BJ) added, in 480 relaxations from random starts, short hot dynamics, ligands placed anew and hops of anions. Only forms in which every ligand is whole and bonded to the reacting atom, and no other metal atom has moved by over 1.6 Å, were counted. Those counts include a deeper search, from new starts and with more moves of anions, for the surface with 2 OiPr on its Al atom and 2 F fewer, the surface with 3 OiPr on its Al atom and 3 F fewer and the surface without its Al atom and 3 F. The vacancy was also searched without the limit on moves, which gained 0.1 eV at most. Molecules' shapes and spins were searched with the learned potential OrbMol-v2. DFT relaxed the lowest one or few of each, and its own lowest is given. A lower form may exist."}, "known_errors": ["This sort missed our check against the temperatures at which chlorosilanes and TiCl₄ begin to etch fluoride powders, which tests only an order. Over 17 cases, the energy of an atom's whole removal from one flat face in r²SCAN+rVV10 put 28 of 38 like pairs (74%) in the measured order, where the mark was 75% and chance gives 50%. Those cases rest on seven slabs, and no other ligand or sort of surface was tested.", "A search with twice the effort and another seed led DFT to a form of one of the changed surfaces over 0.1 eV lower in 11 of 46 repeated cases (by up to 1.33 eV). Those repeats were made without any deeper search. On halides, slabs with 1.5 to 2.1 times the atoms changed 12 cases' energies by 0.076 eV on average (2.1% of their mean size), and by at most 0.22. VASP, on the same structures and where it found the same total moments, changed 26 cases' energies by 0.035 eV on average (1.3% of their mean size), and by at most 0.18. A finer k-mesh changed 24 cases' energies by 0.007 eV on average (0.2% of their mean size), and by at most 0.08.", "With two or more ligands on the atom, one search alone can miss a far lower form. ", "Molecules and crystals passed our check of the changes between like cases, against measured or tabulated enthalpies, which include the vibrations that these energies lack. r²SCAN+rVV10's mean errors, with their shares of the enthalpies' mean size, were 0.17 eV (5%) for 19 sublimations of halides, 0.10 eV (9%) for 13 gaseous dimers and adducts, 0.31 eV (33%) for 9 gas reactions that each exchange two to four F for Cl (half of it from InF₃ alone) and 0.33 eV (35%) for 4 reactions that form gaseous acetylacetonates. In the first two groups its values mostly lie above the enthalpies. On r²SCAN+rVV10's structures the four shares were 4, 8, 50 and 52% in HSE06-D3(BJ); 11, 10, 39 and 46% in rev-vdW-DF2; 43, 42, 41 and 53% in RPBE; 4, 5, 35 and 24% in ωB97M-V.", "Energies are electronic ones, extrapolated to no smearing, with no zero-point, thermal or entropy terms and no spin–orbit coupling. They hold for this slab and coverage, and the slab's size wasn't varied for this case.", "These are differences between minima. No barrier was calculated, nor any decomposition of the ligands, and each gas is the one written molecule, though some would condense or form larger ones."], "doubts": ["Its metal atoms are sixfold, under a closed layer of bridging F, so it's probably far less reactive than a rough fluorinated surface."], "values": [{"quantity": "energy to take up the last ligand from its acid", "definition": "[the surface with 2 OiPr on its Al atom and 2 F fewer] + iPrOH → [the surface with 3 OiPr on its Al atom and 3 F fewer] + HF", "eV": {"r²SCAN+rVV10": 1.55, "HSE06-D3(BJ)": 1.5, "rev-vdW-DF2": 1.54, "RPBE": 2.56, "ωB97M-V": 1.41}, "agreement": "The 4 methods with dispersion agree on the sign, and span 0.14 eV, or 9% of r²SCAN+rVV10's value. RPBE, without dispersion, has the same sign as r²SCAN+rVV10."}, {"quantity": "energy for the atom to leave with its ligands", "definition": "[the surface with 3 OiPr on its Al atom and 3 F fewer] → [the surface without its Al atom and 3 F] + Al(OiPr)₃", "eV": {"r²SCAN+rVV10": 3.56, "HSE06-D3(BJ)": 3.47, "rev-vdW-DF2": 2.68, "RPBE": -1.11, "ωB97M-V": 3.7}, "agreement": "The 4 methods with dispersion agree on the sign, and span 1.02 eV, or 29% of r²SCAN+rVV10's value. RPBE, without dispersion, has the opposite sign to r²SCAN+rVV10."}, {"quantity": "energy for the atom to leave as its plain halide", "definition": "[the starting surface] → [the surface without its Al atom and 3 F] + AlF₃", "eV": {"r²SCAN+rVV10": 4.86, "HSE06-D3(BJ)": 4.6, "rev-vdW-DF2": 4.01, "RPBE": 2.45, "ωB97M-V": 4.67}, "agreement": "The 4 methods with dispersion agree on the sign, and span 0.85 eV, or 17% of r²SCAN+rVV10's value. RPBE, without dispersion, has the same sign as r²SCAN+rVV10."}, {"quantity": "energy of the whole removal from this site", "definition": "[the starting surface] + 3 iPrOH → [the surface without its Al atom and 3 F] + Al(OiPr)₃ + 3 HF", "eV": {"r²SCAN+rVV10": 6.35, "HSE06-D3(BJ)": 5.99, "rev-vdW-DF2": 5.43, "RPBE": 4.2, "ωB97M-V": 6.08}, "agreement": "The 4 methods with dispersion agree on the sign, and span 0.92 eV, or 14% of r²SCAN+rVV10's value. RPBE, without dispersion, has the same sign as r²SCAN+rVV10."}], "notes": ["In the search for the surface with 2 OiPr on its Al atom and 2 F fewer, the learned potential met a form 0.55 eV below its own lowest, in which a ligand was no longer bonded to the reacting atom, and which DFT didn't calculate. That form was passed over, so the state may be metastable.", "In the search for the surface with 3 OiPr on its Al atom and 3 F fewer, the learned potential met a form 1.10 eV below its own lowest, in which a ligand was no longer bonded to the reacting atom, and which DFT didn't calculate. That form was passed over, so the state may be metastable."], "states": {"about": "All of these are r²SCAN+rVV10's, unless a key names another method. An atom's number is its place in the cell, and a bonded neighbour is any atom within about 1.3 times the sum of the covalent radii. A slab's gap and edges are those of the whole thin slab at its k-points, surface states and underside included, so they aren't the material's own. Where a molecule has no bound empty level, its LUMO is a state of its box. The dipole is the whole cell's, and is positive where its positive end is on top. Numbers differ from state to state. Positions are those of the reacting atom, its ligands and their bonded neighbours, or of the atoms around a vacancy, with the vacuum along +z.", "each": [{"state": "the starting surface", "formula": "Al₄₂O₄₂F₄₂", "bonded_neighbours_Å": {"Al104": "F113 1.76, F116 1.76, F120 1.76, O79 1.92, O74 1.92, O73 1.92"}, "bonds_that_tie_it_to_the_surface_Å": {"Al104": [1.76, 1.76, 1.76, 1.92, 1.92, 1.92]}, "bader_charges_e": {"Al104": 2.62}, "gap_eV": {"r²SCAN+rVV10": 7.71, "HSE06-D3(BJ)": 8.7}, "band_edges_from_the_vacuum_eV": {"r²SCAN+rVV10": {"highest_filled": -9.32, "lowest_empty": -1.61}, "HSE06-D3(BJ)": {"highest_filled": -10.19, "lowest_empty": -1.5}}, "dipole_e_Å": -0.04, "positions_Å": "O73 1.11 0.96 10.24; O74 0.28 -1.44 10.24; O79 -1.39 0.48 10.24; Al104 0.00 0.00 11.48; F113 1.52 -0.31 12.31; F116 -1.03 -1.15 12.31; F120 -0.49 1.47 12.31"}, {"state": "the surface with 2 OiPr on its Al atom and 2 F fewer", "formula": "Al₄₂C₆H₁₄O₄₄F₄₀", "other_starts_relaxed_by_dft_lie_higher_by_eV": [0.08, 0.19], "bonded_neighbours_Å": {"Al104": "F113 1.78, O136 1.80, O125 1.81, O79 1.94, O74 1.99, O73 2.01"}, "bonds_that_tie_it_to_the_surface_Å": {"Al104": [1.78, 1.94, 1.99, 2.01]}, "ligands'_bonds_to_metal_atoms_Å": ["OiPr: O125–Al92 1.89, O125–Al104 1.81", "OiPr: O136–Al96 1.85, O136–Al104 1.80"], "rise_from_its_starting_place_Å": 0.15, "bader_charges_e": {"Al104": 2.6, "O125": -1.44, "O136": -1.44, "sum over the ligands": -1.64}, "gap_eV": {"r²SCAN+rVV10": 6.58, "HSE06-D3(BJ)": 7.51}, "dipole_e_Å": 0.63}, {"state": "the surface with 3 OiPr on its Al atom and 3 F fewer", "formula": "Al₄₂C₉H₂₁O₄₅F₃₉", "other_starts_relaxed_by_dft_lie_higher_by_eV": [0.12, 0.41], "bonded_neighbours_Å": {"Al104": "O124 1.84, O146 1.84, O135 1.84, O79 2.04, O73 2.04, O74 2.04"}, "bonds_that_tie_it_to_the_surface_Å": {"Al104": [2.04, 2.04, 2.04]}, "ligands'_bonds_to_metal_atoms_Å": ["OiPr: O124–Al96 1.88, O124–Al104 1.84", "OiPr: O135–Al95 1.88, O135–Al104 1.84", "OiPr: O146–Al92 1.88, O146–Al104 1.84"], "rise_from_its_starting_place_Å": 0.31, "bader_charges_e": {"Al104": 2.6, "O124": -1.42, "O135": -1.42, "O146": -1.42, "sum over the ligands": -2.49}, "gap_eV": {"r²SCAN+rVV10": 6.63, "HSE06-D3(BJ)": 7.36}, "band_edges_from_the_vacuum_eV": {"r²SCAN+rVV10": {"highest_filled": -7.03, "lowest_empty": -0.4}, "HSE06-D3(BJ)": {"highest_filled": -7.87, "lowest_empty": -0.51}}, "dipole_e_Å": 0.94, "positions_Å": "O73 1.10 0.96 10.36; O74 0.28 -1.43 10.36; O79 -1.38 0.47 10.36; Al92 -1.79 2.07 11.24; Al95 2.69 0.52 11.24; Al96 -0.90 -2.59 11.24; Al104 0.00 0.00 11.78; O124 -1.06 -1.27 12.58; C125 -1.31 -1.44 14.04; C126 -0.63 -2.63 14.69; C127 -2.77 -1.46 14.46; H128 -0.90 -0.53 14.47; H129 0.44 -2.67 14.51; H130 -1.07 -3.57 14.37; H131 -0.79 -2.53 15.76; H132 -3.24 -2.43 14.28; H133 -3.37 -0.69 14.00; H134 -2.78 -1.30 15.54; O135 1.63 -0.28 12.58; C136 1.90 -0.42 14.04; C137 2.59 0.77 14.69; C138 2.65 -1.67 14.46; H139 0.91 -0.51 14.47; H140 2.09 1.71 14.51; H141 3.63 0.86 14.37; H142 2.59 0.58 15.76; H143 3.72 -1.59 14.28; H144 2.28 -2.58 14.00; H145 2.52 -1.75 15.54; O146 -0.57 1.56 12.58; C147 -0.59 1.86 14.04; C148 0.12 3.13 14.46; C149 -1.96 1.86 14.69; H150 -0.01 1.04 14.47; H151 0.26 3.06 15.54; H152 -0.48 4.02 14.28; H153 1.09 3.26 14.00; H154 -2.56 2.71 14.36; H155 -1.80 1.96 15.76; H156 -2.53 0.96 14.51"}, {"state": "iPrOH", "formula": "C₃H₈O", "bonded_neighbours_Å": {"H1": "O2 0.96"}, "bader_charges_e": {"H1": 0.55, "O2": -1.11}}, {"state": "HF", "formula": "HF", "bonded_neighbours_Å": {"H1": "F2 0.92"}, "bader_charges_e": {"H1": 0.72, "F2": -0.72}}, {"state": "the surface without its Al atom and 3 F", "formula": "Al₄₁O₄₂F₃₉", "bonded_neighbours_Å": {"O74": "Al96 1.75, Al70 1.79, Al62 1.88", "O79": "Al92 1.75, Al69 1.79, Al62 1.88", "O73": "Al95 1.75, Al67 1.79, Al62 1.88", "Al96": "O74 1.75, O78 1.82, O83 1.86, F112 1.85, F118 1.86", "Al92": "O79 1.75, O76 1.82, O82 1.86, F106 1.85, F116 1.86", "Al95": "O73 1.75, O81 1.82, O88 1.86, F115 1.85, F111 1.86", "F116": "Al103 1.78, Al92 1.86", "F111": "Al99 1.78, Al95 1.86"}, "gap_eV": {"r²SCAN+rVV10": 6.72, "HSE06-D3(BJ)": 7.78}, "dipole_e_Å": 0.28, "positions_Å": "O73 7.45 11.89 10.23; O74 6.58 9.39 10.23; O79 4.84 11.39 10.23; Al92 4.46 12.93 10.98; Al95 8.96 11.46 10.98; Al96 5.44 8.29 10.98; F111 8.82 12.80 12.26; F116 3.37 12.13 12.26"}, {"state": "Al(OiPr)₃", "formula": "AlC₉H₂₁O₃", "other_starts_relaxed_by_dft_lie_higher_by_eV": [0.05], "bonded_neighbours_Å": {"Al1": "O2 1.68, O13 1.68, O24 1.68"}, "bader_charges_e": {"Al1": 2.54, "O2": -1.43, "O13": -1.43, "O24": -1.43}, "homo_lumo_gap_eV": {"r²SCAN+rVV10": 5.94, "HSE06-D3(BJ)": 6.66}, "positions_Å": "Al1 8.80 9.71 10.38; O2 8.07 8.56 9.39; C3 7.80 8.52 7.99; C4 7.04 7.24 7.70; C5 9.10 8.61 7.20; H6 7.17 9.37 7.73; H7 7.66 6.37 7.95; H8 6.13 7.19 8.29; H9 6.78 7.17 6.64; H10 9.75 7.77 7.46; H11 8.90 8.58 6.13; H12 9.62 9.54 7.43; O13 9.27 11.19 9.74; C14 9.89 12.34 10.32; C15 11.27 11.98 10.84; C16 9.00 12.93 11.40; H17 10.00 13.07 9.50; H18 11.88 11.54 10.05; H19 11.18 11.25 11.66; H20 11.78 12.86 11.23; H21 8.89 12.22 12.22; H22 8.02 13.17 11.00; H23 9.44 13.85 11.80; O24 9.02 9.37 12.01; C25 8.79 8.19 12.78; C26 9.05 8.51 14.24; C27 9.68 7.06 12.28; H28 7.74 7.89 12.66; H29 8.41 9.34 14.56; H30 10.09 8.82 14.37; H31 8.85 7.65 14.87; H32 10.73 7.35 12.37; H33 9.47 6.84 11.23; H34 9.52 6.15 12.86"}, {"state": "AlF₃", "formula": "AlF₃", "bonded_neighbours_Å": {"Al1": "F4 1.63, F3 1.63, F2 1.63"}, "bader_charges_e": {"Al1": 2.6, "F4": -0.87}}]}, "run_times": ["r²SCAN+rVV10 relaxation in our DFT code, with the learned potential PET-MAD choosing the steps, 9 runs (122 to 156 atoms): 31 to 140 s each on 16 vCPUs (AMD EPYC, Intel Xeon).", "r²SCAN+rVV10 single point in our DFT code, with a search for lower electronic states, 9 runs (122 to 156 atoms): 44 to 125 s each on 16 vCPUs (AMD EPYC, AMD EPYC 9755, Intel Xeon).", "search for low forms with the learned potential PET-MAD and D3(BJ), 9 runs (122 to 156 atoms): 1,740 to 4,270 s each on 16 vCPUs (AMD EPYC, Intel Xeon).", "search for low forms with the learned potential PET-MAD and D3(BJ) (126 atoms): 1,660 s on 32 vCPUs (Intel Xeon).", "rev-vdW-DF2 single point in our DFT code, with a search for lower electronic states, 5 runs (122 to 156 atoms): 33 to 117 s each on 16 vCPUs (AMD EPYC, Intel Xeon).", "RPBE single point in our DFT code, with a search for lower electronic states, 5 runs (122 to 156 atoms): 27 to 44 s each on 16 vCPUs (AMD EPYC, Intel Xeon).", "HSE06-D3(BJ) single point in our DFT code, with a search for lower electronic states, 3 runs (122 to 126 atoms): 11 to 13 s each on one H200.", "ωB97M-V single point in our DFT code, with a search for lower electronic states, 3 runs (122 to 126 atoms): 25 to 26 s each on one H200.", "HSE06-D3(BJ) single point in our DFT code, with a search for lower electronic states (146 atoms): 15 s on one H100.", "ωB97M-V single point in our DFT code, with a search for lower electronic states, 2 runs (146 to 156 atoms): 26 s each on one H100.", "HSE06-D3(BJ) single point in our DFT code, with a search for lower electronic states (156 atoms): 286 s on 16 vCPUs (Intel Xeon).", "search for a molecule's low forms with the learned potential OrbMol-v2, 4 runs (2 to 34 atoms): 16 to 201 s each on 8 vCPUs (AMD EPYC).", "r²SCAN+rVV10 relaxation of a molecule in our DFT code, with the learned potential OrbMol-v2 choosing the steps, 5 runs (2 to 34 atoms): 12 to 77 s each on 16 vCPUs (AMD EPYC, Intel Xeon).", "r²SCAN+rVV10 single point of a molecule in our DFT code, with a search for lower electronic states, 3 runs (2 to 12 atoms): 29 to 40 s each on 8 vCPUs (AMD EPYC).", "rev-vdW-DF2 single point of a molecule in our DFT code, with a search for lower electronic states, 3 runs (2 to 12 atoms): 18 to 24 s each on 8 vCPUs (AMD EPYC).", "RPBE single point of a molecule in our DFT code, with a search for lower electronic states, 3 runs (2 to 12 atoms): 9 to 14 s each on 8 vCPUs (AMD EPYC).", "HSE06-D3(BJ) single point of a molecule in our DFT code, with a search for lower electronic states, 3 runs (2 to 12 atoms): 19 to 32 s each on 8 vCPUs (AMD EPYC).", "a run of our DFT code that needed more memory (12 atoms): 41 s on 8 vCPUs (AMD EPYC).", "ωB97M-V single point of a molecule in our DFT code, with a search for lower electronic states (12 atoms): 16 s on one H200.", "ωB97M-V single point of a molecule in our DFT code, with a search for lower electronic states, 2 runs (2 to 4 atoms): 63 to 66 s each on 8 vCPUs (AMD EPYC).", "r²SCAN+rVV10 single point of a molecule in our DFT code, with a search for lower electronic states, 2 runs (34 atoms): 71 to 167 s each on 16 vCPUs (Intel Xeon).", "rev-vdW-DF2 single point of a molecule in our DFT code, with a search for lower electronic states (34 atoms): 33 s on 16 vCPUs (AMD EPYC).", "RPBE single point of a molecule in our DFT code, with a search for lower electronic states (34 atoms): 25 s on 16 vCPUs (AMD EPYC).", "HSE06-D3(BJ) single point of a molecule in our DFT code, with a search for lower electronic states (34 atoms): 96 s on 16 vCPUs (Intel Xeon).", "ωB97M-V single point of a molecule in our DFT code, with a search for lower electronic states (34 atoms): 378 s on 16 vCPUs (Intel Xeon 6975P-C)."]}